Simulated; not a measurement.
{"formula": "LiIO3", "space_group": "Pna2_1", "property": "surface energy and band edges", "of": {"face": "(0 1 0)", "termination": "O, with O at 1.03 Å beneath it as cut"}, "method": {"name": "r²SCAN on a slab, with HSE06 for the band edges that are marked so", "program": "dft", "known_error": "In our tests on ten faces, ionisation energies were on average 0.4 eV off in HSE06 and 0.8 in r²SCAN, and up to 1.1 and 1.7 too low (MgO), and seven faces' affinities 0.3 and 0.4 eV off on average, and up to 0.9 and 1.2; the surface energy is untested."}, "notes": ["The band edges are the crystal's own, and leave out the face's states in the gap.", "The cut isn't flat, but goes round some atoms.", "The cut breaks 12.2 Li–O (1.96 to 2.10 Å) bonds per nm², for the two new faces together.", "The slab is bare and stoichiometric. A learned potential (PET-OMat) chose its cut and starting positions, from which r²SCAN relaxed it, with its middle held. A reconstruction may have been missed.", "The values leave out spin–orbit coupling.", "The remaining notes are on the crystal's structure and ground state.", "The gap in r²SCAN is typically 20 to 30% too narrow, by our tests."], "caution": "Some of these results are doubtful; see the notes after them.", "values": {"surface_energy_J_per_m2": 0.38, "ionisation_energy_eV": 7.68, "electron_affinity_eV": 3.41, "ionisation_energy_hse06_eV": 8.4, "electron_affinity_hse06_eV": 3.12, "gap_at_face_eV": 4.03, "filled_surface_states_above_valence_top_eV": 0.24, "tensile_surface_stress_averaged_over_directions_N_per_m": 0.4, "outer_atoms_move_out_from_slab_middle_A": {"O": -0.51}}, "structure": {"cell": {"a": 9.383, "b": 5.813, "c": 5.224}, "sites": [["Li", "4a", 0.0182, 0.0813, 0], ["I", "4a", 0.1808, 0.5727, 0.0411], ["O", "4a", 0.0763, 0.3515, 0.1978], ["O", "4a", 0.1225, 0.8249, 0.2139], ["O", "4a", 0.1522, 0.0274, 0.7043]], "relaxed_in": "r²SCAN", "starting_structure": "a calculated one from the Materials Project", "slab": {"atoms": 60, "thickness_A": 17.4, "surface_cell": {"a": 5.22, "b": 9.38, "gamma": 90.0}}}, "ground_state": {"method": "r²SCAN", "program": "dft", "energy_above_hull_meV_per_atom": 0, "magnetic_order": "none"}, "notes_on_the_results": {"notes": ["Relaxing moves O atoms by up to 1.3 Å, so the values are of a face that has rearranged, and may no longer end as it was cut."]}, "run_times": {"this_property": ["The learned potential PET-OMat, first guess at the structure, which DFT may not use (20 atoms): 13 s on 4 vCPUs (AMD EPYC).", "The learned potential PET-OMat, screening and relaxations of candidate slabs, 4 runs (at most 128 atoms): from 89 s (1 face) to 12 min (13 faces) on 16 vCPUs, summing to 18 min.", "r²SCAN relaxation in a fixed cell, 8 runs (cell with vacuum): from 22 s (40 atoms, 8 k-points, 6 steps) to 2.1 min (100 atoms, 8 k-points, 8 steps) on 16 vCPUs (AMD EPYC), summing to 6.9 min.", "r²SCAN single point, 10 runs (cell with vacuum): from 14 s (60 atoms, 6 k-points) to 38 s (100 atoms, 8 k-points) on 16 vCPUs (AMD EPYC), summing to 3.7 min.", "r²SCAN single point, 5 runs: from 16 s (20 atoms, 48 k-points) to 31 s (40 atoms, 6 k-points, cell with vacuum) on 4 vCPUs (AMD EPYC), summing to 1.9 min.", "r²SCAN single point with band energies, 4 runs (cell with vacuum): from 48 s (60 atoms, 12 k-points, bands at 22 k-points) to 92 s (100 atoms, 8 k-points, bands at 18 k-points) on 16 vCPUs (AMD EPYC), summing to 4.8 min.", "r²SCAN single point with band energies, 2 runs (20 atoms, bands at 1 k-point): 9 s (18 k-points) and 11 s (24 k-points) on 4 vCPUs (AMD EPYC).", "HSE06 single point with band energies (20 atoms, 18 k-points, bands at 3 k-points): 13 s on 16 vCPUs (AMD EPYC).", "HSE06 single point, 4 runs (cell with vacuum): from 48 s (40 atoms, 9 k-points) to 1.8 min (60 atoms, 6 k-points) on 16 vCPUs (AMD EPYC), summing to 5.4 min.", "Together these used 11 vCPU-hours.", "These runs were for 4 cuts of its faces together."]}}